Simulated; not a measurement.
{"formula": "Ra2LaIrO6", "space_group": "Fm-3m", "property": "magnetocrystalline anisotropy and orbital moments", "method": {"name": "r²SCAN with spin–orbit coupling, by second variation with a local stand-in for r²SCAN's exchange–correlation kernel in the spins' response", "program": "dft", "known_error": "On 20 ferromagnetic metals in our tests, given their measured structures and orders, it had the measured easy direction for 15 and the anisotropy constant within a factor of two for 10, but another order can reverse its sign."}, "notes": ["These values belong to the calculated collinear order, which may well not be the real one, and another order would have others.", "The finest k-mesh has 216 points, with 97 empty bands and a smearing of 0.1 eV.", "By its cubic symmetry the crystal has no anisotropy of second order.", "The remaining notes are on the crystal's structure and ground state.", "Nearly all the compounds of Ra from which the hull is built are copies of like elements' compounds, so a missing competing phase is likelier than usual.", "Without a U, r²SCAN can turn an insulating oxide or halide with moments into a metal.", "The magnetic orders were compared without spin–orbit coupling, which is strong on Ir, and can change which is lowest.", "r²SCAN can give a metal moments that are too large, or that the real one lacks, and can choose the wrong order."], "caution": "The crystal's structure or ground state is in some doubt; see the notes after the results.", "structure": {"cell": {"a": 8.655}, "sites": [["Ra", "8c", 0.25, 0.25, 0.25], ["La", "4a", 0, 0, 0], ["Ir", "4b", 0.5, 0.5, 0.5], ["O", "24e", 0.2723, 0, 0]], "relaxed_in": "r²SCAN", "starting_structure": "a guess, made by putting other elements into another crystal's structure, with its cell estimated from like compounds, by learned potentials and a fit to DFT's volumes"}, "values": {"anisotropy_constant_MJ_per_m3": null}, "ground_state": {"method": "r²SCAN", "program": "dft", "energy_above_hull_meV_per_atom": 0, "magnetic_order": "ferromagnetic"}, "notes_on_the_results": {"notes": ["None of the figures below is given as a value, since it is an oxide or a halide that comes out as a metal, which is often false and then spoils the anisotropy.", "Spin–orbit coupling is added to the collinear state by second variation. In r²SCAN the spin moments within atomic spheres are Ir 0.87, O 0.11 μB. The net spin moment gives μ₀M = 0.14 T.", "Orbital moments within atomic spheres, in second variation, with the spins along a, and positive where parallel to the atom's spin: Ir 0.234; O 0.017 μB.", "The remaining notes are on the crystal's structure and ground state.", "The Ir ions lie on a symmetry axis and, by a rough count from the net moment, may have their d level partly filled. Uniform strains that split it led to no clearly lower state, but no run started from a Jahn–Teller distortion that alternates from ion to ion. So r²SCAN could have missed a gap that needs such a distortion, or an order of the orbitals or charges.", "By the formula's charges, its Ir has four 5d electrons, and in an octahedron spin–orbit coupling usually leaves such an ion with no moment (J = 0). So the real crystal may well have no moments on Ir, and no order of them. In our tests K₂OsBr₆ and Ba₂YIrO₆ kept their moments even with the coupling, though both are really non-magnetic (Warzanowski et al., doi:10.1103/PhysRevB.108.125120, 2023; and Hammerath et al., arXiv:1707.06027, 2017)."]}, "run_times": {"this_property": ["r²SCAN single point with force-theorem magnetic anisotropy (10 atoms, 6×6×6 k-mesh, spin-polarised): 77 s on 4 vCPUs (Intel Xeon)."]}}